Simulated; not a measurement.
{"formula": "VBr2", "space_group": "P-3m1", "property": "magnetocrystalline anisotropy and orbital moments", "method": {"name": "r²SCAN with spin–orbit coupling, in the projected form, by second variation", "program": "dft", "known_error": "On insulators with first-row d³ or high-spin d⁵ ions in our tests, it missed the measured anisotropy by up to 0.35 meV per magnetic atom. On eight of those in the DFT code, second variation missed by up to 0.13 meV, which was half of that crystal's measured value, and gave the wrong sign for one with a tiny anisotropy. r²SCAN has no unique form for spins that can tilt. On 60 random magnets with small cells, in the DFT code but with older PAW data and coarser k-meshes, the spin–orbit part in its multicollinear form, which we trust less, differed from the projected form's by a median of 21%, and had the other sign for 6. In the projected form, second variation came within 10% of self-consistent runs for 56 of the 58 of those that had both."}, "notes": ["These values belong to the calculated collinear order, which may well not be the real one, and another order would have others.", "Spin–orbit coupling is added to the collinear state by second variation. In r²SCAN the spin moments within atomic spheres are V ±2.55 μB. This calculation leaves out the U, so its moments and gap differ from the ground state's. Without spin–orbit coupling, and on a rough k-mesh, the gap is about 2.5 eV.", "The anisotropy is for 0 K, and includes the dipolar energy. We haven't tested the orbital moments against measurements.", "The remaining notes are on the crystal's structure and ground state.", "A non-collinear magnetic order, of which none was calculated, may be lower.", "In our tests on five chlorides and bromides, the gap in r²SCAN with a U was up to 1.5 eV too narrow.", "r²SCAN+U+rVV10 can choose the wrong magnetic order, or give one to a crystal that really has none."], "caution": "The crystal's structure or ground state is in some doubt; see the notes after the results.", "structure": {"cell": {"a": 3.775, "c": 6.22}, "sites": [["V", "1a", 0, 0, 0], ["Br", "2d", "1/3", "2/3", 0.2415]], "relaxed_in": "r²SCAN+U+rVV10 (U = 1 eV on V)", "starting_structure": "a calculated one from the Materials Project"}, "values": {"anisotropy_constant_MJ_per_m3": 0.065, "anisotropy_energy_meV_per_magnetic_atom": 0.031, "easy_axis": "[0.45 0.91 1]", "hard_axis": "a", "direction_is_clear_of_the_known_error": false, "orbital_moments_μB": {"spins along [0.45 0.91 1]": {"V": -0.005}, "spins along [2 4 −1]": {"V": -0.006}}}, "ground_state": {"method": "r²SCAN+U+rVV10", "program": "dft", "energy_above_hull_meV_per_atom": 0, "magnetic_order": "antiferromagnetic"}, "notes_on_the_results": {"notes": ["In the calculated order, spins are opposed in 2/3 of the V–V pairs at 3.77 Å. The real crystal's pattern can be another.", "The easiest direction comes out as [0.45 0.91 1]. Spins along [2 4 −1] cost 0.0310 meV per magnetic atom more, and along a, the hardest, 0.0525. The barrier between the first two is K = 0.065 MJ/m³. K is less than semilocal functionals usually miss by in an insulator, so which direction is easier isn't settled. The order has less symmetry than the crystal, and this is for the domain whose spins are reversed by the shortest step along [110] and kept by that along a.", "In meV per magnetic atom, the energy along [2 4 −1] less that along [0.45 0.91 1] is made of +0.0316 from spin–orbit coupling in second variation and −0.0006 from the dipolar fields between the atoms (without a sample's shape). Half the change in each element's spin–orbit energy is V +0.0019, Br +0.0293. That splits what two elements cause together equally between them, and would add up to the first part if second order were exact.", "Orbital moments are means over a site's atoms, projected on orthogonalised (Löwdin) atomic orbitals, in second variation, and positive where parallel to the atom's spin.", "The dipolar part is summed over the spin density of the run without spin–orbit coupling. It leaves out each atom's field on itself, taking an atom to be all the points that lie nearest to it. With touching spheres as the atoms, it would be −0.0003 meV per magnetic atom, in place of −0.0006.", "In its projected form, r²SCAN sees the spin density only along the direction that is being tested, so a tilt of the spins away from that direction has no exchange field.", "The finest k-mesh has 288 points, with a smearing of 0.05 eV. The directions are compared by their free energies at that smearing. The PAW data and the cutoff, of 429 eV, are the defaults of the DFT code.", "The remaining notes are on the crystal's structure and ground state.", "In its magnetic order, a distortion strains the crystal by up to 0.5% and shifts atoms by up to 0.03 Å, which is averaged out in the structure that is given."]}, "run_times": {"this_property": ["r²SCAN single point (12 atoms, 36 k-points, spin-polarised): 8 s on 4 vCPUs (Intel Xeon).", "NumPy and SciPy, dipolar sum over the spin density: 6 s on 4 vCPUs (Intel Xeon).", "r²SCAN single point with force-theorem magnetic anisotropy, continued from the converged state, 2 runs (12 atoms, 36 k-points, spin-polarised): 37 s and 1.7 min (288-point k-mesh for the non-self-consistent bands) on 4 vCPUs (Intel Xeon).", "Together these used 10 vCPU-minutes."]}}